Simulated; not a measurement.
{"formula": "La2Ir3Al9", "space_group": "C2/c", "property": "orbital make-up of the electronic states", "method": {"name": "r²SCAN, with Löwdin's projections of the states", "program": "our DFT code", "known_error": "In our tests on 61 crystals, our DFT code and VASP agreed within 0.05 eV on a centre and 1 point on a share nine times in ten, but another choice of orbitals often changes a share by 10 to 60% of itself, and typically moves a centre by 0.1 eV, or by 0.3 for an early metal's d and 0.7 for a metal's p."}, "notes": ["Our DFT code projects the states on free atoms' orbitals, made orthogonal by Löwdin's method, and our own script averages over energy, so counts and shares are approximate.", "A shell's centre is the mean energy of the middle 80% of its filled states, over all its element's atoms, and its marks are the means around their 10% and 90% points. Its count includes its share of the bonds, so a formally empty shell has one too.", "Energies are from the Fermi level, and states are counted down to −12 eV, or −17 for La 5d and Al 3p. A shell may have gaps between its marks, so its centre is a mean and needn't be a level. Weight in a distant band can pull a mark far out, and the centre too.", "Densities of states are of both spins, and are converged to about 5%, except beside narrow peaks and in dips. Those at the Fermi level are averaged over about 0.1 eV, so beside a steep edge they take in its tail.", "The rest of the states lies in shells that aren't named, such as most elements' outer s, or in no orbital, as between the atoms. Most metals' empty p shells aren't projected on, so their neighbours' counts and shares take in part of that weight.", "The d shell of La is wide enough to take in part of the neighbours' states, so its weight in the filled states and at the Fermi level can be too high.", "The f shell of La is empty in the free atom, so its count is mixed in from other states, and its weight in the filled states and at the Fermi level depends much on the projection.", "These states are calculated without spin–orbit coupling, which would split Ir 5d."], "structure": {"cell": {"a": 13.29, "b": 7.614, "c": 10.646, "beta": 114.72}, "sites": [["La", "8f", 0.1684, 0.0833, 0.2491], ["Ir", "4c", 0.25, 0.25, 0], ["Ir", "8f", 0.0852, 0.2443, 0.5007], ["Al", "4e", 0, 0.3749, 0.25], ["Al", "8f", 0.0599, 0.0872, 0.9283], ["Al", "8f", 0.0973, 0.4166, 0.0456], ["Al", "8f", 0.1018, 0.3181, 0.7478], ["Al", "8f", 0.2243, 0.4185, 0.432]], "relaxed_in": "r²SCAN", "starting_structure": "a calculated one from the Alexandria database"}, "values": {"filled_shells": {"La 5d": {"electrons_per_atom": 2.6, "centre_eV": -2.4, "lower_mark_eV": -6.0, "upper_mark_eV": -0.3}, "La 4f": {"electrons_per_atom": 0.2, "centre_eV": -1.77, "lower_mark_eV": -4.6, "upper_mark_eV": -0.2}, "Ir 5d": {"electrons_per_atom": 8.1, "centre_eV": -2.95, "lower_mark_eV": -4.8, "upper_mark_eV": -1.3}, "Al 3p": {"electrons_per_atom": 2.1, "centre_eV": -3.43, "lower_mark_eV": -8.4, "upper_mark_eV": -0.6}}, "states_at_the_fermi_level_per_eV_per_atom": 0.35, "mean_states_per_eV_per_atom_in_ranges_from_the_fermi_level": {"−1.5 to 0 eV": 0.56, "−0.3 to 0 eV": 0.44, "0 to 0.3 eV": 0.27, "0 to 1.5 eV": 0.14}, "shares_at_the_fermi_level_percent": {"Al 3p": 43, "La 5d": 26, "Ir 5d": 18, "La 4f": 3, "the rest": 11}, "states_at_the_fermi_level_per_eV_per_atom_of_its_element": {"La 5d": 0.64, "La 4f": 0.07, "Ir 5d": 0.3, "Al 3p": 0.24}}, "ground_state": {"method": "r²SCAN", "program": "our DFT code", "energy_above_hull_meV_per_atom": 0, "magnetic_order": "none"}, "notes_on_the_results": {"notes": ["Within 1.5 eV of the Fermi level the density of states, per eV and atom and averaged over about 0.1 eV, is highest (0.67) at −1.30 eV. Within 1.5 eV of the Fermi level it is lowest (0.014) at +1.15 eV."]}, "run_times": {"this_property": ["Our DFT code, r²SCAN single point with density of states (28 atoms, 6×6×6 k-mesh, 11×11×11 k-mesh for the density of states): 4.7 min on 16 vCPUs (Intel Xeon)."]}}